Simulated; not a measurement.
{"formula": "SrIn5Ga", "space_group": "P4/mmm", "property": "electric field gradients and quadrupole couplings", "method": {"name": "r²SCAN", "program": "dft", "known_error": "In our tests on 74 crystals, 83 quadrupole couplings of various elements lay typically 10% from the measured ones, and within 25% four times in five, though small ones can be far off."}, "notes": ["The gradients are for atoms at rest. Vzz is the tensor's principal value of largest size. A coupling is the size of eQVzz/h, for the isotope's tabulated quadrupole moment Q (Stone, IAEA, INDC(NDS)-0833, 2021). A site's number counts its element's sites in the structure's order.", "Spin–orbit coupling is left out, which can move the gradients at and beside In. In our tests it moved some heavy elements' by next to nothing, and Bi's in Bi₂Se₃ by over half.", "At Sr, In1 and In2, a coarser mesh of k-points may change the gradient by up to a quarter, or by 0.04 × 10²¹ V/m² where it is small."], "structure": {"cell": {"a": 4.952, "c": 7.719}, "sites": [["Sr", "1a", 0, 0, 0], ["In", "1c", 0.5, 0.5, 0], ["In", "4i", 0, 0.5, 0.2972], ["Ga", "1b", 0, 0, 0.5]], "relaxed_in": "r²SCAN", "starting_structure": "a calculated one from the Alexandria database"}, "values": {"sites": {"Sr": {"Vzz_1e21_V_per_m2": 1.55, "asymmetry": 0.0, "isotope": "87Sr", "quadrupole_coupling_size_MHz": 11.4, "highest_NQR_line_MHz": 1.9}, "In1": {"Vzz_1e21_V_per_m2": 7.44, "asymmetry": 0.0, "isotope": "115In", "quadrupole_coupling_size_MHz": 139, "highest_NQR_line_MHz": 23.1}, "In2": {"Vzz_1e21_V_per_m2": 8.66, "asymmetry": 0.26, "isotope": "115In", "quadrupole_coupling_size_MHz": 162, "highest_NQR_line_MHz": 26.8}, "Ga": {"Vzz_1e21_V_per_m2": -0.59, "asymmetry": 0.0, "Vzz_axis": "along c", "isotope": "69Ga", "quadrupole_coupling_size_MHz": 2.46, "highest_NQR_line_MHz": 1.23}}}, "ground_state": {"method": "r²SCAN", "program": "dft", "energy_above_hull_meV_per_atom": 90, "magnetic_order": "none"}, "notes_on_the_results": {"notes": ["By Löwdin's projections, Ga's p orbital along the axis of Vzz holds 0.72 electrons, and the two across it 0.70 each on average. These counts move charge from anions to cations, so they compare only between sites with like neighbours, and to about 0.03 electron. In our tests an imbalance of under 0.2 electron followed the gradient poorly."]}, "run_times": {"this_property": ["r²SCAN single point with electric field gradients (7 atoms, 2,016 k-points): 21 s on 16 vCPUs (Intel Xeon).", "r²SCAN single point with electric field gradients (7 atoms, 972 k-points): 31 s on 4 vCPUs (Intel Xeon).", "r²SCAN single point (7 atoms, 490 k-points): 31 s on 4 vCPUs (Intel Xeon).", "Together these used 9.7 vCPU-minutes."]}}